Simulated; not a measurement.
{"material": "InSe on Bi₂Te₂S", "family": "stacked monolayers of unlike semiconductors", "design": {"first": "Bi2Te2S", "second": "InSe"}, "what": "The band offsets of one monolayer on another. The barrier for an electron is the second sheet's conduction edge less the first's, and for a hole the first's valence edge less the second's. Where a sheet's two faces are of different elements, the one named last faces the other sheet. A polar sheet's free structure may be given either way up. No sheet's stability was tested. Structures are Cartesian, in Å.", "method": "The programs are VASP 6.6.1 (our patched build r9) and our DFT code, both without spin polarisation. Each free sheet is relaxed in r²SCAN+rVV10 in VASP, within its structure type, after a rough relaxation in PBEsol. Its band edges against the vacuum are from HSE06 in VASP, plus a shift by spin–orbit coupling. Its r²SCAN edges, which are given for comparison, are also VASP's, without the coupling. For Bi₂Te₂S, the spin–orbit shift is the difference between HSE06's bands with and without the coupling, in our DFT code. That sheet's bands are then interpolated onto a finer k-mesh, with the help of r²SCAN's bands with the coupling, also from our DFT code. For InSe, the spin–orbit shift is from r²SCAN in VASP. A slightly strained common cell gives the spacing, the binding and the dipole that joining makes, which is added to the offsets. The stack is relaxed in r²SCAN+rVV10 in VASP, with no dipole correction, and then in our DFT code, with a dipole correction, to forces of 0.03 eV/Å. Its binding and dipole are from single points in r²SCAN+rVV10 in our DFT code, with a dipole correction and without spin–orbit coupling. The common cell stands for a twisted or incommensurate stack, on which the spacing and binding depend. The sheets' mixing of states and screening of each other are left out, as are excitons, and an alloy is one ordered cell. The check against measurements used only VASP, with spin–orbit shifts from r²SCAN, so the steps in our DFT code are untested against measurement.", "check_against_measurements": {"summary": "No barrier for electrons was scored against a measurement in this family. Five between dichalcogenides of Mo, W or Pt were missed by 0.07 eV on average (Baranowski 2017, Li 2021, Catanzaro 2023, Zhao 2024, Zhang 2025). The one that was found for another sheet, from MoS₂ into BN, is converted from two measurements for holes that disagree (Xing 2020, Huberich 2026), and the calculation is 1.3 eV under their mean. The barrier for holes failed its check, mostly through doubtful measurements that it missed by up to 2.8 eV, as from WSe₂ into SnS₂ (Zribi 2019). It was 0.4 to 0.5 eV too small into BN from three dichalcogenides (Ulstrup 2019, Sushko 2020, Magorrian 2022), and 0.4 too large from MoSe₂ into PbI₂ (Xiao 2020). From WS₂ into GaS it is 0.97 eV, against 0.58 for stoichiometric GaS and 0.92 for a sulphur-poor film (Lu 2021). The least change below is a guess from those misses. No binding energy was checked.", "properties": {"barrier for electrons": {"bar": "unchecked", "least_change_taken_as_resolved": "0.6 eV"}}, "failed": {"barrier for holes": "an error in a change of 1.12 eV, against a bar of 0.35 and 1.07 for predicting no change, mostly through three doubtful measurements among nine"}}, "first": {"name": "Bi2Te2S", "formula": "Bi2Te2S", "structure_type": "five planes, like Bi₂Te₃", "edges_against_the_facing_vacuum_eV": {"r2SCAN": {"valence": -5.664, "conduction": -4.424}, "HSE06": {"valence": -5.842, "conduction": -4.404}, "HSE06_with_spin_orbit_shift": {"valence": -5.607, "conduction": -5.032}}, "edges_in_this_cell's_zone": ["0.12 Å⁻¹ from Γ", "Γ"], "gap_eV": 0.576, "least_direct_gap_eV": 0.724, "vacuum_rise_from_far_to_facing_side_eV": 0.0, "before_relaxing": {"symbols": ["Te", "Bi", "S", "Bi", "Te"], "cell": [[4.5, 0.0, 0.0], [-2.25, 3.897114, 0.0], [0.0, 0.0, 18.231097]], "positions": [[0.0, 0.0, 7.0], [0.0, 2.598076, 8.5], [2.25, 1.299038, 9.115549], [0.0, 0.0, 9.731097], [0.0, 2.598076, 11.231097]]}, "relaxed": {"symbols": ["Te", "Bi", "S", "Bi", "Te"], "cell": [[4.242655, 0.0, 0.0], [-2.121328, 3.674247, 0.0], [0.0, 0.0, 21.050007]], "positions": [[0.0, 0.0, 7.0], [0.0, 2.449498, 8.779352], [2.121328, 1.224749, 10.525004], [-0.0, 0.0, 12.270655], [0.0, 2.449498, 14.050007]]}}, "second": {"name": "InSe", "formula": "InSe", "structure_type": "like GaSe, with pairs of bonded cations", "edges_against_the_facing_vacuum_eV": {"r2SCAN": {"valence": -6.247, "conduction": -4.191}, "HSE06": {"valence": -6.51, "conduction": -4.098}, "HSE06_with_spin_orbit_shift": {"valence": -6.481, "conduction": -4.092}}, "edges_in_this_cell's_zone": ["0.26 Å⁻¹ from Γ", "Γ"], "gap_eV": 2.388, "least_direct_gap_eV": 2.426, "vacuum_rise_from_far_to_facing_side_eV": 0.0, "before_relaxing": {"symbols": ["Se", "In", "In", "Se"], "cell": [[4.0348, 0.0, 0.0], [-2.0174, 3.494239, 0.0], [0.0, 0.0, 19.238218]], "positions": [[0.0, 2.329493, 7.0], [0.0, 0.0, 8.199109], [0.0, 0.0, 11.039109], [0.0, 2.329493, 12.238218]]}, "relaxed": {"symbols": ["Se", "In", "In", "Se"], "cell": [[4.011502, 0.0, 0.0], [-2.005751, 3.474063, 0.0], [0.0, 0.0, 19.338105]], "positions": [[-0.0, 2.316042, 7.0], [-0.0, 0.0, 8.276036], [-0.0, 0.0, 11.062069], [-0.0, 2.316042, 12.338105]]}}, "alignment": "type I, with both carriers lowest in Bi₂Te₂S", "barriers_from_first_into_second_eV": {"electron": 0.973, "hole": 0.84}, "stack": {"principal_strains": [[-0.0079, -0.0079], [0.0081, 0.0081]], "spacing_A": 3.524, "rigid_binding_meV_per_A2": 12.81, "rise_of_second_sheet_by_the_dipole_eV": 0.033, "before_relaxing": {"symbols": ["Te", "Bi", "S", "Bi", "Te", "Te", "Bi", "S", "Bi", "Te", "Te", "Bi", "S", "Bi", "Te", "Te", "Bi", "S", "Bi", "Te", "Te", "Bi", "S", "Bi", "Te", "Te", "Bi", "S", "Bi", "Te", "Te", "Bi", "S", "Bi", "Te", "Te", "Bi", "S", "Bi", "Te", "Te", "Bi", "S", "Bi", "Te", "Te", "Bi", "S", "Bi", "Te", "Te", "Bi", "S", "Bi", "Te", "Te", "Bi", "S", "Bi", "Te", "Se", "In", "In", "Se", "Se", "In", "In", "Se", "Se", "In", "In", "Se", "Se", "In", "In", "Se", "Se", "In", "In", "Se", "Se", "In", "In", "Se", "Se", "In", "In", "Se", "Se", "In", "In", "Se", "Se", "In", "In", "Se", "Se", "In", "In", "Se", "Se", "In", "In", "Se", "Se", "In", "In", "Se", "Se", "In", "In", "Se"], "cell": [[14.580799, 0.0, 0.0], [-7.290398, 12.627342, 0.0], [0.0, 0.0, 29.817112]], "positions": [[-3.645199, 10.522785, 7.0], [-1.215065, 10.522785, 8.779352], [-2.430132, 8.418228, 10.525004], [-3.645199, 10.522785, 12.270655], [-1.215065, 10.522785, 14.050007], [-3.645199, 6.313671, 7.0], [-1.215066, 6.313671, 8.779352], [-2.430133, 4.209113, 10.525004], [-3.645199, 6.313671, 12.270655], [-1.215066, 6.313671, 14.050007], [1e-06, 8.418228, 7.0], [2.430134, 8.418228, 8.779352], [1.215067, 6.313671, 10.525004], [1e-06, 8.418228, 12.270655], [2.430134, 8.418228, 14.050007], [3.645201, 10.522785, 7.0], [6.075334, 10.522785, 8.779352], [4.860267, 8.418228, 10.525004], [3.645201, 10.522785, 12.270655], [6.075334, 10.522785, 14.050007], [1e-06, 4.209114, 7.0], [2.430134, 4.209114, 8.779352], [1.215067, 2.104556, 10.525004], [1e-06, 4.209114, 12.270655], [2.430134, 4.209114, 14.050007], [3.645201, 6.313671, 7.0], [6.075334, 6.313671, 8.779352], [4.860267, 4.209113, 10.525004], [3.645201, 6.313671, 12.270655], [6.075334, 6.313671, 14.050007], [7.290401, 8.418228, 7.0], [-4.860265, 8.418228, 8.779352], [8.505467, 6.313671, 10.525004], [7.290401, 8.418228, 12.270655], [-4.860265, 8.418228, 14.050007], [0.0, 0.0, 7.0], [2.430133, -0.0, 8.779352], [-6.075332, 10.522785, 10.525004], [0.0, 0.0, 12.270655], [2.430133, -0.0, 14.050007], [3.6452, 2.104557, 7.0], [6.075333, 2.104557, 8.779352], [4.860266, -1e-06, 10.525004], [3.6452, 2.104557, 12.270655], [6.075333, 2.104557, 14.050007], [7.2904, 4.209114, 7.0], [9.720533, 4.209114, 8.779352], [8.505466, 2.104556, 10.525004], [7.2904, 4.209114, 12.270655], [9.720533, 4.209114, 14.050007], [7.2904, -0.0, 7.0], [9.720533, -0.0, 8.779352], [1.215068, 10.522785, 10.525004], [7.2904, -0.0, 12.270655], [9.720533, -0.0, 14.050007], [10.9356, 2.104557, 7.0], [-1.215066, 2.104557, 8.779352], [12.150666, -1e-06, 10.525004], [10.9356, 2.104557, 12.270655], [-1.215066, 2.104557, 14.050007], [10.4044, 1.465112, 22.817112], [12.0868, 3.084002, 21.541076], [12.0868, 3.084002, 18.755043], [10.4044, 1.465112, 17.479007], [7.6004, 4.379114, 22.817112], [9.2828, 5.998004, 21.541076], [9.2828, 5.998004, 18.755043], [7.6004, 4.379114, 17.479007], [6.4788, 0.493778, 22.817112], [8.1612, 2.112668, 21.541076], [8.1612, 2.112668, 18.755043], [6.4788, 0.493778, 17.479007], [4.796401, 7.293116, 22.817112], [6.478801, 8.912006, 21.541076], [6.478801, 8.912006, 18.755043], [4.796401, 7.293116, 17.479007], [3.6748, 3.40778, 22.817112], [5.3572, 5.02667, 21.541076], [5.3572, 5.02667, 18.755043], [3.6748, 3.40778, 17.479007], [-4.737198, 12.149786, 22.817112], [4.2356, 1.141334, 21.541076], [4.2356, 1.141334, 18.755043], [-4.737198, 12.149786, 17.479007], [1.992401, 10.207118, 22.817112], [3.674801, 11.826008, 21.541076], [3.674801, 11.826008, 18.755043], [1.992401, 10.207118, 17.479007], [0.870801, 6.321782, 22.817112], [2.553201, 7.940672, 21.541076], [2.553201, 7.940672, 18.755043], [0.870801, 6.321782, 17.479007], [-0.2508, 2.436446, 22.817112], [1.4316, 4.055336, 21.541076], [1.4316, 4.055336, 18.755043], [-0.2508, 2.436446, 17.479007], [5.918001, 11.178452, 22.817112], [0.31, 0.17, 21.541076], [0.31, 0.17, 18.755043], [5.918001, 11.178452, 17.479007], [-1.933199, 9.235784, 22.817112], [-0.250799, 10.854674, 21.541076], [-0.250799, 10.854674, 18.755043], [-1.933199, 9.235784, 17.479007], [11.526, 5.350448, 22.817112], [-1.372399, 6.969338, 21.541076], [-1.372399, 6.969338, 18.755043], [11.526, 5.350448, 17.479007], [8.722, 8.26445, 22.817112], [-4.176399, 9.88334, 21.541076], [-4.176399, 9.88334, 18.755043], [8.722, 8.26445, 17.479007]]}, "relaxed": {"symbols": ["Te", "Bi", "S", "Bi", "Te", "Te", "Bi", "S", "Bi", "Te", "Te", "Bi", "S", "Bi", "Te", "Te", "Bi", "S", "Bi", "Te", "Te", "Bi", "S", "Bi", "Te", "Te", "Bi", "S", "Bi", "Te", "Te", "Bi", "S", "Bi", "Te", "Te", "Bi", "S", "Bi", "Te", "Te", "Bi", "S", "Bi", "Te", "Te", "Bi", "S", "Bi", "Te", "Te", "Bi", "S", "Bi", "Te", "Te", "Bi", "S", "Bi", "Te", "Se", "In", "In", "Se", "Se", "In", "In", "Se", "Se", "In", "In", "Se", "Se", "In", "In", "Se", "Se", "In", "In", "Se", "Se", "In", "In", "Se", "Se", "In", "In", "Se", "Se", "In", "In", "Se", "Se", "In", "In", "Se", "Se", "In", "In", "Se", "Se", "In", "In", "Se", "Se", "In", "In", "Se", "Se", "In", "In", "Se"], "cell": [[14.580799, 0.0, 0.0], [-7.290398, 12.627342, 0.0], [0.0, 0.0, 29.976903]], "positions": [[-3.642391, 10.524379, 7.020251], [-1.212788, 10.526574, 8.81193], [-2.42112, 8.412447, 10.579378], [-3.636844, 10.52762, 12.308046], [-1.214469, 10.545099, 14.127962], [-3.636311, 6.310836, 7.016329], [-1.217621, 6.31032, 8.816647], [12.14181, 4.198782, 10.567328], [-3.636943, 6.305981, 12.335592], [-1.219926, 6.314155, 14.143424], [0.000589, 8.415863, 7.029781], [2.42988, 8.415767, 8.818446], [1.215387, 6.314653, 10.591146], [0.001369, 8.417424, 12.350073], [2.437857, 8.408638, 14.144203], [3.640653, 10.514372, 7.022301], [6.073166, 10.517692, 8.803134], [4.863722, 8.407262, 10.575936], [3.637947, 10.512135, 12.328193], [6.089055, 10.502571, 14.089848], [-0.001455, 4.208858, 7.024287], [2.431378, 4.212033, 8.812338], [1.20738, 2.11342, 10.570019], [-0.00777, 4.210199, 12.334558], [2.411778, 4.209127, 14.12887], [3.643794, 6.317371, 7.023371], [6.079891, 6.307649, 8.808179], [4.86805, 4.221093, 10.562933], [3.647106, 6.314003, 12.345325], [6.096442, 6.308483, 14.128976], [7.296811, 8.41726, 7.017056], [-4.855651, 8.411105, 8.805052], [8.520994, 6.29993, 10.55658], [7.30103, 8.408172, 12.309844], [-4.838671, 8.428629, 14.10388], [-0.003088, -0.003325, 7.017952], [2.431434, 0.003841, 8.801011], [8.512296, 10.518114, 10.564977], [-0.007377, -0.003108, 12.294239], [2.419463, 0.014913, 14.081801], [3.639072, 2.112419, 7.016405], [6.078474, 2.109523, 8.805591], [-2.426933, 12.645208, 10.563784], [3.642716, 2.119392, 12.316386], [6.065946, 2.121013, 14.128769], [7.291473, 4.211596, 7.007702], [9.718037, 4.204614, 8.806138], [8.496892, 2.105249, 10.549989], [7.295132, 4.20957, 12.334795], [9.721726, 4.200248, 14.136213], [7.283976, -0.001778, 7.013865], [9.713512, 0.000862, 8.808044], [1.206335, 10.524329, 10.580001], [7.285703, 0.005686, 12.335225], [9.714991, -0.013749, 14.128596], [10.933071, 2.095548, 7.011566], [-1.223483, 2.103493, 8.805365], [4.84197, 12.617075, 10.564169], [10.923367, 2.095826, 12.32632], [-1.238728, 2.083766, 14.105027], [10.402266, 1.483397, 22.936102], [12.093986, 3.093276, 21.681644], [12.099972, 3.09742, 18.890655], [10.418011, 1.487736, 17.625484], [7.596491, 4.375431, 22.929662], [9.279746, 5.991174, 21.675167], [9.277112, 5.980867, 18.882793], [7.593333, 4.378559, 17.603579], [6.497961, 0.487427, 22.937798], [8.161857, 2.114345, 21.668703], [8.159492, 2.115666, 18.871725], [6.481983, 0.474283, 17.624856], [4.77759, 7.285703, 22.942175], [6.463327, 8.915121, 21.711918], [6.449496, 8.920813, 18.928796], [4.784355, 7.314956, 17.630689], [3.688666, 3.411772, 22.941371], [5.358492, 5.032683, 21.671894], [5.363969, 5.039242, 18.8781], [3.698708, 3.390289, 17.638925], [-4.721, 12.145059, 22.963754], [4.248759, 1.137865, 21.700855], [4.260616, 1.13484, 18.91503], [-4.734844, 12.126418, 17.714734], [1.98703, 10.207414, 22.938631], [3.662673, 11.837944, 21.69261], [3.647888, 11.850746, 18.905708], [1.986895, 10.226007, 17.619423], [0.872893, 6.329916, 22.93945], [2.545983, 7.947205, 21.672401], [2.54009, 7.956561, 18.880544], [0.882699, 6.32048, 17.610246], [-0.245959, 2.464167, 22.953131], [1.447611, 4.067362, 21.688816], [1.46636, 4.07425, 18.900252], [-0.213068, 2.440557, 17.674103], [5.900627, 11.185504, 22.960456], [0.314365, 0.178771, 21.737029], [0.320093, 0.184971, 18.959889], [5.917099, 11.212333, 17.703111], [-1.919745, 9.221479, 22.946172], [-0.253624, 10.845876, 21.676569], [-0.260843, 10.838197, 18.884901], [-1.955307, 9.212789, 17.640172], [-3.056861, 5.3566, 22.933904], [-1.366974, 6.962354, 21.673339], [-1.363956, 6.949808, 18.881195], [-3.056325, 5.349976, 17.613905], [8.709807, 8.245694, 22.951678], [-4.176015, 9.866459, 21.719132], [-4.180327, 9.848277, 18.9375], [8.686098, 8.266398, 17.675323]]}}, "run_times": ["HSE06 bands of a free sheet in our DFT code, on 12×12 k-points (5 atoms): 15 s on 16 vCPUs (AMD EPYC).", "HSE06 bands of a free sheet with spin–orbit coupling in our DFT code, on 12×12 k-points (5 atoms): 1,096 s on 16 vCPUs (Intel Xeon).", "r²SCAN bands of a free sheet with spin–orbit coupling in our DFT code, on 24×24 k-points (5 atoms): 25 s on 16 vCPUs (Intel Xeon).", "relaxation in r²SCAN+rVV10, in our DFT code (112 atoms): 96 s on 16 vCPUs (AMD EPYC).", "single point in r²SCAN+rVV10, in our DFT code, 3 runs (52 to 112 atoms): 59 to 173 s each on 16 vCPUs (Intel Xeon)."]}